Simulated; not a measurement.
{"series": "P on Be's site in BeO, at each charge, as a scatterer of heat", "what_changes": "the charge", "about": "These values are gathered from the members' own records, and the series may have further members that aren't given here. A pair of members is compared in the methods that have both. The methods disagree on it if two put it in opposite orders, each by more than any stated margin, and it's otherwise too close to tell if one is within that margin. Signs are counted likewise. A percentage is null where the mean size is within the margin. Agreement between methods doesn't show that they're right.", "quantities": [{"quantity": "the thermal resistivity that 1e20 defects per cm³ add at 300 K, in m K/kW", "methods_and_checks": ["Each value is from VASP's force constants in that method, our T-matrix for one defect, and phono3py's Boltzmann equation, with our own sum over the three lowest branches. HSE06 and PBEsol take part of their force constants from r²SCAN, so the three aren't independent. Scattering by free carriers is left out, and for dopants that give them the measured added resistivity is typically four times r²SCAN's. For other impurities r²SCAN's is typically off by a factor of 1.6, either way. Both missed our pass mark of 1.5. Defects nearly always lower the conductivity, so the tally of signs says little here."], "members": [{"member": "a charge of +3", "note": "It's rough in HSE06 and PBEsol, for a reason that its own record gives.", "r²SCAN": 4.41, "HSE06": 4.3, "PBEsol": 4.11}, {"member": "a charge of +1", "note": "It's rough in PBEsol, for a reason that its own record gives.", "r²SCAN": 6.1, "HSE06": 5.79, "PBEsol": 5.7}], "agreement": {"all methods": {"on_each_member's_sign": {"agree": 2, "disagree": 0}, "on_each_pair's_order": {"agree": 1, "disagree": 0}}, "HSE06 against r²SCAN": {"on_each_member's_sign": {"agree": 2, "disagree": 0}, "on_each_pair's_order": {"agree": 1, "disagree": 0}, "mean_difference": -0.21, "mean_absolute_difference_as_percent_of_the_mean_size": 4.0, "mean_absolute_difference_in_changes_between_members_as_percent_of_their_mean_size": 11.8}, "PBEsol against r²SCAN": {"on_each_member's_sign": {"agree": 2, "disagree": 0}, "on_each_pair's_order": {"agree": 1, "disagree": 0}, "mean_difference": -0.35, "mean_absolute_difference_as_percent_of_the_mean_size": 6.7, "mean_absolute_difference_in_changes_between_members_as_percent_of_their_mean_size": 5.9}}}, {"quantity": "the fall in the conductivity, as a mean over directions, at 300 K with 1e20 defects per cm³, in per cent", "methods_and_checks": ["Each value is from VASP's force constants in that method, our T-matrix for one defect, and phono3py's Boltzmann equation, with our own sum over the three lowest branches. HSE06 and PBEsol take part of their force constants from r²SCAN, so the three aren't independent. Scattering by free carriers is left out, and for dopants that give them the measured added resistivity is typically four times r²SCAN's. For other impurities r²SCAN's is typically off by a factor of 1.6, either way. Both missed our pass mark of 1.5. Defects nearly always lower the conductivity, so the tally of signs says little here."], "members": [{"member": "a charge of +3", "note": "It's rough in HSE06 and PBEsol, for a reason that its own record gives.", "r²SCAN": 60.6, "HSE06": 61.9, "PBEsol": 60.1}, {"member": "a charge of +1", "note": "It's rough in PBEsol, for a reason that its own record gives.", "r²SCAN": 68.0, "HSE06": 68.6, "PBEsol": 67.6}], "agreement": {"margin": 1.0, "all methods": {"on_each_member's_sign": {"agree": 2, "disagree": 0}, "on_each_pair's_order": {"agree": 1, "disagree": 0}}, "HSE06 against r²SCAN": {"on_each_member's_sign": {"agree": 2, "disagree": 0}, "on_each_pair's_order": {"agree": 1, "disagree": 0}, "mean_difference": 0.95, "mean_absolute_difference_as_percent_of_the_mean_size": 1.5, "mean_absolute_difference_in_changes_between_members_as_percent_of_their_mean_size": 9.5}, "PBEsol against r²SCAN": {"on_each_member's_sign": {"agree": 2, "disagree": 0}, "on_each_pair's_order": {"agree": 1, "disagree": 0}, "mean_difference": -0.45, "mean_absolute_difference_as_percent_of_the_mean_size": 0.7, "mean_absolute_difference_in_changes_between_members_as_percent_of_their_mean_size": 1.4}}}, {"quantity": "the guest's mean stiffness against being moved alone, as a change in per cent from that of the atom that it replaces", "methods_and_checks": ["Each value is from VASP's force constants in that method, our T-matrix for one defect, and phono3py's Boltzmann equation, with our own sum over the three lowest branches. HSE06 and PBEsol take part of their force constants from r²SCAN, so the three aren't independent. Scattering by free carriers is left out, and for dopants that give them the measured added resistivity is typically four times r²SCAN's. For other impurities r²SCAN's is typically off by a factor of 1.6, either way. Both missed our pass mark of 1.5."], "members": [{"member": "a charge of +3", "note": "It's rough in HSE06 and PBEsol, for a reason that its own record gives.", "r²SCAN": 281.0, "HSE06": 272.0, "PBEsol": 254.0}, {"member": "a charge of +1", "note": "It's rough in PBEsol, for a reason that its own record gives.", "r²SCAN": 69.0, "HSE06": 69.0, "PBEsol": 43.0}], "agreement": {"margin": 2.0, "all methods": {"on_each_member's_sign": {"agree": 2, "disagree": 0}, "on_each_pair's_order": {"agree": 1, "disagree": 0}}, "HSE06 against r²SCAN": {"on_each_member's_sign": {"agree": 2, "disagree": 0}, "on_each_pair's_order": {"agree": 1, "disagree": 0}, "mean_difference": -4.5, "mean_absolute_difference_as_percent_of_the_mean_size": 2.6, "mean_absolute_difference_in_changes_between_members_as_percent_of_their_mean_size": 4.2}, "PBEsol against r²SCAN": {"on_each_member's_sign": {"agree": 2, "disagree": 0}, "on_each_pair's_order": {"agree": 1, "disagree": 0}, "mean_difference": -26.5, "mean_absolute_difference_as_percent_of_the_mean_size": 15.1, "mean_absolute_difference_in_changes_between_members_as_percent_of_their_mean_size": 0.5}}}]}